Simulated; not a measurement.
{"formula": "YMgNpO6", "space_group": "P-31c", "property": "refractive index and optical absorption", "method": {"name": "r²SCAN by independent particles, moved to HSE06's gap, without excitons, local fields, phonons or spin–orbit coupling", "program": "dft", "known_error": "In our tests on 54 crystals with direct gaps over 1.2 eV, it missed the refractive index measured below the gap by 3% on average, while Abbe numbers were about a quarter too high, and absorption near the edge was often only half the measured."}, "notes": ["The onsets share the error of HSE06's gap. In our three tests on gaps that end in an empty f level, HSE06 without spin–orbit coupling lay 0 to 1.1 eV above the measured optical gap.", "The remaining notes are on the crystal's structure and ground state.", "Where empty 5f levels set the gap, that in r²SCAN can be far narrower than a hybrid functional's, and we haven't tested it against measurement.", "With spin–orbit coupling a gap in r²SCAN is usually too narrow, so it needn't be nearer the real one than the gap without."], "caution": "Some of these results are doubtful; see the notes after them.", "structure": {"cell": {"a": 5.342, "c": 9.649}, "sites": [["Y", "2b", 0, 0, 0], ["Mg", "2c", "1/3", "2/3", 0.25], ["Np", "2d", "2/3", "1/3", 0.25], ["O", "12i", 0.0105, 0.3559, 0.6375]], "relaxed_in": "r²SCAN", "starting_structure": "a calculated one from the Alexandria database"}, "values": {"refractive_index_at_long_wavelengths": 2.1, "electronic_permittivity": 4.42, "refractive_index_at_589_nm": 2.18, "refractive_index_at_589_nm_by_polarisation": {"across c": 2.21, "along c": 2.13}, "birefringence_at_long_wavelengths": 0.079, "birefringence_at_589_nm": 0.087, "abbe_number": 17, "onset_of_direct_absorption_at_1_per_μm_eV": 3.06, "onset_above_band_gap_eV": 0.13, "onset_of_direct_absorption_at_10_per_μm_eV": 4.13, "direct_absorption_at_589_nm_per_μm": 0, "efficiency_of_an_ideal_solar_cell_0.5_μm_thick_by_direct_absorption_percent": 3.6}, "ground_state": {"method": "r²SCAN", "program": "dft", "energy_above_hull_meV_per_atom": 56, "magnetic_order": "none"}, "notes_on_the_results": {"notes": ["Every transition is moved up by 1.69 eV, which makes the least direct gap 2.94 eV, as in HSE06. That is also its band gap.", "The transition across r²SCAN's least direct gap, at Γ, is forbidden or nearly so: its Kane energy 2|p|²/m is under 0.01 eV. No transition at that point up to 3.0 eV higher has a mean Kane energy of 1 eV.", "The polarisations' onsets lie close together: their spread, from where one reaches 1 per μm to where all do, is 0.02 eV.", "Up to 10 eV, the mean ε₂, smoothed by 0.1 eV, has 5 peaks, of which the lowest in energy and the most prominent are 0.47 at 3.3 eV, 5.5 at 4.8 eV, 6.8 at 7.5 eV and 5.3 at 9.1 eV.", "Sunlight (AM1.5G) offers 2.2 mA/cm² above the band gap of 2.94 eV, of which a film 500 nm thick on a mirror, with no reflection at its front, absorbs 1.5. With only the radiative loss of a perfect absorber with that gap, a film's efficiency would be 3.6%. That is as uncertain as the absorption near the edge.", "The shift exceeds the gap that it corrects, so the strength of the absorption near the edge is uncertain. With an empty 5f shell, the real absorption can begin far under HSE06's gap. UO₃'s begins about 1 eV under it (Wei et al., Chem. Sci. 16, 6744, 2025), and uranyl salts absorb from 2.5 eV (Skrodzki et al., Sci. Rep. 8, 11629, 2018), though our HSE06 gives UO₂F₂ a gap of 5.0 eV. If p, d or f levels of Np form a band edge, spin–orbit coupling mixes them, which can brighten a weak or forbidden transition, though not one that parity forbids. r²SCAN misplaces the f levels of Np, so the transitions from or to them are unreliable.", "Spin–orbit coupling, which is left out, narrows the least direct gap by 0.33 eV, and may move the onsets by as much. The Abbe number would be lower, with the edge so near to blue light. A solar cell's efficiency could be far from this one."]}, "run_times": {"this_property": ["HSE06 single point with band energies (18 atoms, 75 k-points, bands at 3 k-points): 2.3 min on 16 vCPUs (Intel Xeon).", "r²SCAN single point with independent-particle optics, 2 runs (18 atoms, 75 k-points): 22 s (1 k-point for the optics, 58 empty bands) and 7.5 min (87 empty bands, k·p interpolation between the k-points) on 4 vCPUs (Intel Xeon).", "Together these used 68 vCPU-minutes."]}}